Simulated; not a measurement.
{"formula": "KHg3F7", "space_group": "C2/m", "property": "relaxed structure and formation energy", "method": {"name": "r²SCAN", "program": "our DFT code", "known_error": "On oxides and halides in our tests, it missed measured formation enthalpies by 0.07 eV per atom and volumes by 1% on average. Its competing phases and elements may have used any of our builds. Put on one zero, their energies agreed within 0.13 meV per atom in nine of ten, but about one magnetic run in fifty ended in another state."}, "notes": ["A learned potential took the relaxation's first steps, and DFT finished it. No distortion of lower symmetry was looked for, except any that an order of spins or orbitals brings, so the crystal may be unstable against one.", "The values with spin–orbit coupling rest on a further run, with no atom moved. All the others leave it out. In our tests on six compounds, our DFT code and VASP differed by 0.01 eV per atom on average in the coupling's effect on the formation energy.", "The hull is built from a list of measured and predicted phases of these elements, in the same method. Most of those were relaxed by a learned potential and then loosely by DFT, which in a few left the potential's cell as it was.", "A label such as Hg1 counts that element's sites, in the structure's order.", "The formation energy is relative to bcc K, solid Hg and F₂ molecules.", "Our list of phases has no other structure of this formula, so none was compared.", "The gap of a halide in r²SCAN is typically 25 to 35% too narrow, by our tests.", "With spin–orbit coupling a gap in r²SCAN is usually too narrow, so it needn't be nearer the real one than the gap without."], "structure": {"cell": {"a": 7.664, "b": 8.329, "c": 6.245, "beta": 117.26}, "sites": [["K", "2a", 0, 0, 0], ["Hg", "2b", 0, 0.5, 0], ["Hg", "4h", 0, 0.2686, 0.5], ["F", "2c", 0, 0, 0.5], ["F", "4i", 0.3711, 0, 0.2609], ["F", "8j", 0.1549, 0.2805, 0.2454]], "relaxed_in": "r²SCAN", "before_relaxation": {"source": "a calculated one from the Alexandria database", "space_group": "C2/m", "cell": {"a": 7.856, "b": 8.462, "c": 6.36, "beta": 116.96}, "sites": [["K", "2a", 0, 0, 0], ["Hg", "2b", 0, 0.5, 0], ["Hg", "4h", 0, 0.2691, 0.5], ["F", "2c", 0, 0, 0.5], ["F", "4i", 0.3678, 0, 0.2562], ["F", "8j", 0.148, 0.28, 0.2481]]}}, "values": {"formation_energy_eV_per_atom": -1.841, "energy_above_hull_meV_per_atom": 29, "cohesive_energy_eV_per_atom": 2.6, "band_gap_eV": 1.66, "gap_is_direct": false, "least_direct_gap_eV": 1.87, "density_g_per_cm3": 7.25, "volume_Å3_per_atom": 16.11, "magnetic_order": "none", "formation_energy_with_spin_orbit_eV_per_atom": -1.825, "band_gap_with_spin_orbit_eV": 1.51, "least_direct_gap_with_spin_orbit_eV": 1.76, "dimensions_of_bonding": 3, "is_polar": false, "nearest_neighbours_Å": {"Hg–F": 2.24, "K–F": 2.55}, "neighbours": {"K": "8 F (2 at 2.55, 4 at 2.75 and 2 at 3.12 Å)", "Hg1": "6 F (2 at 2.26 and 4 at 2.33 Å) [HgF₆ octahedron, angles 77 to 103°]", "Hg2": "7 F at 2.24 to 2.42 Å", "F1": "2 Hg at 2.24 Å (180° apart) and 2 K at 3.12 Å", "F2": "3 Hg (1 at 2.26 and 2 at 2.36 Å) and 1 K at 2.55 Å", "F3": "3 Hg (1 at 2.33, 1 at 2.38 and 1 at 2.42 Å) and 1 K at 2.75 Å"}, "shortest_distances_of_other_pairs_Å": {"Hg–Hg": 3.67, "K–Hg": 3.83}, "lowest_mixture_of_other_formulas": [{"formula": "HgF2", "space_group": "Fm-3m", "share_of_atoms": 0.545, "formation_energy_eV_per_atom": -1.614, "structure_is_from": "the Materials Project"}, {"formula": "KHgF3", "space_group": "Pmma", "share_of_atoms": 0.455, "formation_energy_eV_per_atom": -2.177, "structure_is_from": "Alexandria"}], "energy_above_that_mixture_meV_per_atom": 29}, "notes_on_the_results": {"notes": ["Through its 6 F, Hg1 shares edges with 4 Hg, and corners with 4 Hg (Hg–F–Hg 130°). Through its 7 F, Hg2 shares edges with 5 Hg, and corners with 3 Hg. That count leaves out K.", "The relaxed crystal is itself among the listed phases, one from Alexandria.", "No moments survive from a start with parallel spins.", "The band gap is indirect, from the zone-boundary point k = (1, 0, −0.5) to Γ. The least direct gap lies at Γ. Here k is in the reciprocal axes of the conventional cell."]}, "run_times": {"relaxation_and_ground_state": ["The learned potential PET-MAD, first guess at the structure, which DFT may not use (11 atoms): 13 s on 4 vCPUs (AMD EPYC).", "Our DFT code, r²SCAN single point, 2 runs (11 atoms): 11 s (48 k-points, spin-polarised) and 15 s (36 k-points) on 4 vCPUs (Intel Xeon).", "Our DFT code, r²SCAN relaxation (11 atoms, 48 k-points, 8 steps): 37 s on 4 vCPUs (Intel Xeon).", "Our DFT code, r²SCAN relaxation (11 atoms, 245 k-points, 2 steps): 10 s on 16 vCPUs (Intel Xeon).", "Our DFT code, r²SCAN single point with band energies (11 atoms, 48 k-points, bands at 118 k-points): 9 s on 16 vCPUs (Intel Xeon).", "Our DFT code, r²SCAN single point with band energies (11 atoms, 48 k-points, bands at 36 k-points): 24 s on 4 vCPUs (Intel Xeon).", "Our DFT code, r²SCAN+SOC single point with band energies, 2 runs (11 atoms, 36 k-points): 9 s (with a search for the band edges over many further k-points) and 11 s (bands at 11 k-points) on 16 vCPUs (Intel Xeon).", "Together these used 17 vCPU-minutes."]}}